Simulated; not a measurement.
{"title": "HF breaking the last Si–Si back bond of (*Si)SiF₃, on Si(111), with one H on each top Si atom (after 2 HF)", "sort": "cleavage of the last back bond", "process": "chemical etching, by neutral molecules or atoms in a vacuum, with no ions, light or solvent", "equation": "(*Si)SiF₃ + HF(g) → *SiH + SiF₄(g)", "notation": "A star marks an atom that is bound to the rest of the solid, a dot a dangling bond, and (g) one molecule or atom in the gas.", "surface": "Si(111), with one H on each top Si atom. On the reacting Si atom, F took the place of H. The surface had already been through (*Si)₃SiF + HF(g) → (*Si)₂SiF₂ + *SiH. Then came (*Si)₂SiF₂ + HF(g) → (*Si)SiF₃ + *SiH. Each earlier step gave the lowest such product that a search found, whatever its barrier.", "molecules": ["HF, hydrogen fluoride"], "series": [{"series": "A molecule breaks one of a surface atom's bonds (the proton's relay: none; the surface: Si(111), with one H on each top Si atom; the site: 1; the bond: to *Si (a back bond); the atom's end groups: F₃; the atom's bonds to the solid: 1; the earlier steps: 2 × HF)", "what_changes": "the etchant", "here": "HF"}, {"series": "A molecule breaks one of a surface atom's bonds (the etchant: HF; the surface: Si(111), with one H on each top Si atom; the site: 1; the bond: to *Si (a back bond); the atom's end groups: F₃; the atom's bonds to the solid: 1; the earlier steps: 2 × HF)", "what_changes": "the proton's relay", "here": "none"}, {"series": "A molecule breaks one of a surface atom's bonds (the etchant: HF; the proton's relay: none; the atom's end groups: F₃; the atom's bonds to the solid: 1; the earlier steps: 2 × HF; the kind of bond: one to the solid)", "what_changes": "the surface and its site", "here": "Si(111), with one H on each top Si atom; site 1; (*Si)SiF₃; bond to *Si (a back bond)"}, {"series": "A molecule breaks one of a surface atom's bonds (the etchant: HF; the proton's relay: none; the surface: Si(111), with one H on each top Si atom; the site: 1; the atom's end groups at first: F; the kind of bond: one to the solid; the earlier steps' gas: HF)", "what_changes": "the number of earlier steps on that atom", "here": "2, (*Si)SiF₃, bond to *Si (a back bond)"}, {"series": "A molecule breaks one of a surface atom's bonds (the etchant: HX; the proton's relay: none; the surface: Si(111), with one H on each top Si atom; the site: 1; the bond: to *Si (a back bond); the atom's end groups: X₃; the atom's bonds to the solid: 1; the earlier steps: 2 × HX)", "what_changes": "the halogen X", "here": "F"}], "method": {"slab": "The slab was cut from the bulk crystal, with 3 bilayers and an H-capped back. The lowest bilayer and its H are held. For this record DFT relaxed all but the 27 held atoms of the slab's 76 (Si₅₄H₁₉F₃), in a periodic cell of 11.53 by 11.53 Å at 120° (1.15 nm²) that is 25 Å high.", "dft": "Plane-wave PAW DFT, with a cutoff of 570 eV (around which the plane waves fade out), a 2×2 mesh of k-points shifted from Γ by 0.5 and 0.5 of a step, Gaussian smearing of 0.01 eV and a dipole correction. Each gas is one molecule in a box, at the same cutoff. Structures were converged on r²SCAN+rVV10's own forces, to 0.03 eV/Å unless a doubt says otherwise, by our optimiser, in which a learned potential only chooses the next point. Each energy is then a single point with a search for lower electronic states, magnetic ones included. The values in HSE06-D3(BJ), rev-vdW-DF2, RPBE and ωB97M-V are such single points on r²SCAN+rVV10's structures, and not those methods' own minima or saddles. RPBE has no dispersion term, so can put a state that dispersion binds, as it does a large adsorbed molecule, far too high.", "search": "Paths were searched with the potential PET-MAD (PET-MAD-S 1.6, learned from r²SCAN without spin), with D3(BJ) added. From 1 choice of reacting atoms it relaxed 95 poses with the bonds half made, tried to climb from 1 of them to saddles, and drove the bonds from 10 other starts, and found 11 paths, repeats included. 3 of the lowest paths were then tried in DFT. The record gives one that runs downhill from the gas if there is one, and otherwise the lowest, preferring those without side reactions. Each saddle has a negative curvature in DFT, and was followed down on both sides. A lower path, or another reaction altogether, may exist. Any barrier between the gas and the path's start wasn't searched for in DFT. Beside those counts, a second search from 21 new starts, with another learned potential, offered DFT one further path. The path that is given came from it. The lowest product was also sought by a second search, from new starts.", "clusters": "A value “on a cluster” is the slab's in ωB97M-V, plus the named method's less ωB97M-V's on H10F4Si5, which is cut from each structure around the reacting atoms, with H on its 7 cut bonds. A gas is its own cluster. Those runs are the DFT code's, all-electron and scalar-relativistic, with the functionals in x2c-TZVPPall with added diffuse functions, and with no counterpoise correction. CCSD(T) is on restricted Hartree–Fock orbitals, with a frozen core and frozen natural orbitals, in x2c-TZVPPall, and MP2 adds the step to x2c-QZVPPall with diffuse functions, without extrapolating. Whatever the cluster leaves out, such as most of a molecule's binding by dispersion, stays the hybrid's. As a test of the cut, the change from r²SCAN+rVV10 to ωB97M-V in the barrier differs by 0.02 eV between cluster and slab, or 1% of that value.", "zero_point_terms": "They are harmonic, from the vibrations of 12 atoms at and around the reacting bonds, with all the others held.", "warnings": "The optimiser's points go through the program's interface for dynamics, which can warn of a trajectory's energy whenever the search jumps to an unrelated structure. A real change of electronic state at a given structure shows against its single point, and is then listed as a doubt."}, "known_errors": ["Where 17 saddles from the same search were set against experiments, mostly for small molecules on silicon and metals, r²SCAN+rVV10's energy from the gas was off by 0.38 eV on average (70% of their mean size), and too low in 16. Against seven measured activation energies of eliminations from silanes, halodisilanes and germanes in the gas, r²SCAN+rVV10 with zero-point terms was off by 0.18 eV on average (8%), and missed our mark on the changes between like reactions (0.28 eV off, or about 100% of their mean size). On those molecules ωB97M-V (7%) and CCSD(T) (5%) met our marks. The highest step of one atom's removal didn't predict the measured activation energies of eight whole etches of Si and SiO₂, and missed our mark. Three of those, all by halogens or their atoms, had a stage for which no path to a stable product was found, and the other five were off by 0.8 eV on average (about 80%).", "In a random 44 steps with a whole barrier, a harder search from another seed moved that by a mean 0.04 eV (3%), and lowered no highest saddle by over 0.05 eV, but in two it found only a barrier 0.3 or 0.5 eV (5 or 48%) higher. Of eight with a partial or stray path, it lowered one by 1.05 eV (75% of those barriers' mean). Of 11 with no barrier, it gave a saddle in one. ", "Energies are electronic ones, extrapolated to no smearing, with no zero-point, thermal or entropy terms and no spin–orbit coupling. They hold for this slab and coverage, and the slab's size wasn't varied for this case.", "A surface that earlier steps prepared may not be in its lowest form. ", "The earlier steps leave the group in a pit, where its neighbours' new atoms can press on it, and its leaving relieves that strain. "], "reacting_bonds": {"mechanism_searched": "The reacting Si atom gains F, and the Si atom from which it parts gains H.", "site_and_mechanism": "directly", "bonds_to_form": ["Si46–F77", "Si45–H78"], "bonds_to_break": ["F77–H78", "Si46–Si45"]}, "outcome": "One saddle was found on the path.", "values": [{"quantity": "barrier", "definition": "The energy of the saddle less that of the path's start.", "eV": {"r²SCAN+rVV10": 1.53, "CCSD(T) on a cluster": 1.88, "HSE06-D3(BJ)": 1.75, "rev-vdW-DF2": 1.56, "RPBE": 1.8, "ωB97M-V": 1.76}, "agreement": "The slab's 4 methods with dispersion span 0.23 eV, or 15% of r²SCAN+rVV10's value.", "zero_point_term_to_add_eV": {"r²SCAN+rVV10": -0.12}}, {"quantity": "saddle's energy from the gas", "definition": "The energy of the saddle less that of the reactants apart. It's negative where the saddle lies below the gas's level.", "eV": {"r²SCAN+rVV10": 1.28, "CCSD(T) on a cluster": 1.67, "HSE06-D3(BJ)": 1.54, "rev-vdW-DF2": 1.35, "RPBE": 1.77, "ωB97M-V": 1.54}, "agreement": "The slab's 4 methods with dispersion agree on the sign, and span 0.26 eV, or 20% of r²SCAN+rVV10's value. RPBE, without dispersion, has the same sign as r²SCAN+rVV10.", "zero_point_term_to_add_eV": {"r²SCAN+rVV10": -0.06}}, {"quantity": "reverse barrier", "definition": "The energy of the saddle less that of the path's end.", "eV": {"r²SCAN+rVV10": 3.3, "CCSD(T) on a cluster": 3.74, "HSE06-D3(BJ)": 3.4, "rev-vdW-DF2": 3.18, "RPBE": 3.54, "ωB97M-V": 3.54}, "agreement": "The slab's 4 methods with dispersion span 0.36 eV, or 11% of r²SCAN+rVV10's value.", "zero_point_term_to_add_eV": {"r²SCAN+rVV10": -0.1}}, {"quantity": "adsorption energy", "definition": "The energy of the path's start less that of the reactants apart. It's negative where the gas binds, before it reacts. Only places near the reacting sites were searched.", "eV": {"r²SCAN+rVV10": -0.25, "CCSD(T) on a cluster": -0.21, "HSE06-D3(BJ)": -0.21, "rev-vdW-DF2": -0.21, "RPBE": -0.03, "ωB97M-V": -0.23}, "agreement": "The slab's 4 methods with dispersion agree on the sign, and span 0.04 eV, or 16% of r²SCAN+rVV10's value.", "zero_point_term_to_add_eV": {"r²SCAN+rVV10": 0.06}}, {"quantity": "reaction energy", "definition": "The energy of the products apart less that of the reactants apart. It's negative where the step releases energy. The surface after was relaxed from this path's end, and may not be in its lowest form.", "eV": {"r²SCAN+rVV10": -1.73, "CCSD(T) on a cluster": -1.78, "HSE06-D3(BJ)": -1.55, "rev-vdW-DF2": -1.59, "RPBE": -1.99, "ωB97M-V": -1.7}, "agreement": "The slab's 4 methods with dispersion agree on the sign, and span 0.18 eV, or 10% of r²SCAN+rVV10's value. RPBE, without dispersion, has the same sign as r²SCAN+rVV10.", "zero_point_term_to_add_eV": {"r²SCAN+rVV10": 0.02}}, {"quantity": "reaction energy before anything leaves", "definition": "The energy of the path's end less that of the reactants apart.", "eV": {"r²SCAN+rVV10": -2.02, "CCSD(T) on a cluster": -2.07, "HSE06-D3(BJ)": -1.86, "rev-vdW-DF2": -1.83, "RPBE": -1.77, "ωB97M-V": -2.0}, "agreement": "The slab's 4 methods with dispersion agree on the sign, and span 0.19 eV, or 9% of r²SCAN+rVV10's value. RPBE, without dispersion, has the same sign as r²SCAN+rVV10.", "zero_point_term_to_add_eV": {"r²SCAN+rVV10": 0.04}}, {"quantity": "desorption energy of what leaves", "definition": "The energy of the products apart less that of the path's end. It includes the surface's relaxation afterwards, and no barrier to it was searched for.", "eV": {"r²SCAN+rVV10": 0.29, "CCSD(T) on a cluster": 0.29, "HSE06-D3(BJ)": 0.31, "rev-vdW-DF2": 0.24, "RPBE": -0.23, "ωB97M-V": 0.31}, "agreement": "The slab's 4 methods with dispersion agree on the sign, and span 0.07 eV, or 24% of r²SCAN+rVV10's value. RPBE, without dispersion, has the opposite sign to r²SCAN+rVV10.", "zero_point_term_to_add_eV": {"r²SCAN+rVV10": -0.02}}], "rate_constants": {"about": "log₁₀ of rates in s⁻¹ over one saddle at one site, by harmonic transition-state theory. Each takes its method's energies, and r²SCAN+rVV10's quantum vibrations of the atoms that the zero-point terms cover, with those under 50 cm⁻¹ raised to that. The spread is that of the methods with dispersion. It isn't the whole error, since tunnelling, other paths, anharmonic motion and the other atoms' entropy are left out. None is given where a barrier is too low for the theory, or from a molecule that the method binds by under 3kT. They haven't been checked against measurements, and aren't rates of growth or etching.", "tables": [{"of": "From the gas over the saddle. It's for a free site and an ideal gas at 1 Torr, and holds while adsorbed molecules mostly desorb again. None is given where they would mostly fill the site.", "rates": [{"celsius": 25, "log10_per_second": {"r²SCAN+rVV10": -17.8, "CCSD(T) on a cluster": -24.3, "HSE06-D3(BJ)": -22.2, "rev-vdW-DF2": -18.9, "RPBE": -26.1, "ωB97M-V": -22.1}, "spread_in_decades": 6.5}, {"celsius": 250, "log10_per_second": {"r²SCAN+rVV10": -9.1, "CCSD(T) on a cluster": -12.8, "HSE06-D3(BJ)": -11.6, "rev-vdW-DF2": -9.7, "RPBE": -13.8, "ωB97M-V": -11.6}, "spread_in_decades": 3.7}, {"celsius": 600, "log10_per_second": {"r²SCAN+rVV10": -4.3, "CCSD(T) on a cluster": -6.6, "HSE06-D3(BJ)": -5.8, "rev-vdW-DF2": -4.7, "RPBE": -7.2, "ωB97M-V": -5.8}, "spread_in_decades": 2.3}]}, {"of": "From the path's start over the saddle. The molecule can desorb instead, so this doesn't rank gases by how readily they react.", "rates": [{"celsius": 25, "log10_per_second": {"r²SCAN+rVV10": -12.2, "CCSD(T) on a cluster": -18.2, "HSE06-D3(BJ)": -16.0, "rev-vdW-DF2": -12.8, "RPBE": null, "ωB97M-V": -16.2}, "spread_in_decades": 6.0}, {"celsius": 250, "log10_per_second": {"r²SCAN+rVV10": -2.1, "CCSD(T) on a cluster": -5.5, "HSE06-D3(BJ)": -4.3, "rev-vdW-DF2": -2.4, "RPBE": null, "ωB97M-V": -4.4}, "spread_in_decades": 3.4}]}, {"of": "Backwards from the path's end over the saddle. The molecule can desorb instead, so this doesn't rank gases by how readily they react.", "rates": [{"celsius": 25, "log10_per_second": {"r²SCAN+rVV10": -42.8, "CCSD(T) on a cluster": -50.2, "HSE06-D3(BJ)": -44.4, "rev-vdW-DF2": -40.7, "RPBE": null, "ωB97M-V": -46.9}, "spread_in_decades": 9.5}, {"celsius": 250, "log10_per_second": {"r²SCAN+rVV10": -19.4, "CCSD(T) on a cluster": -23.7, "HSE06-D3(BJ)": -20.3, "rev-vdW-DF2": -18.3, "RPBE": null, "ωB97M-V": -21.8}, "spread_in_decades": 5.4}, {"celsius": 600, "log10_per_second": {"r²SCAN+rVV10": -6.9, "CCSD(T) on a cluster": -9.5, "HSE06-D3(BJ)": -7.5, "rev-vdW-DF2": -6.2, "RPBE": null, "ωB97M-V": -8.3}, "spread_in_decades": 3.3}]}]}, "notes": ["A separate search over sites and conformers found no product of this equation alone that lies more than 0.05 eV below this path's."], "states": {"about": "All of these are r²SCAN+rVV10's, unless a key names another method. An atom's number is its place in the cell, and a bonded neighbour is any atom within about 1.3 times the sum of the covalent radii, which at a saddle can be a mere contact. Energies count from the surface before the step, with any arriving gas far away. An imaginary wavenumber is from DFT's curvature along a direction that the optimiser's model gave, so its size is a lower limit. Stiff vibrations are the harmonic ones above 1300 cm⁻¹, of the atoms around the reacting bonds alone. Bader's charges are left out where their basins were doubtful, and on a slab with covalent bonds between like atoms, where their signs can mislead. Löwdin's are on another scale, and are too positive by the electrons that their orbitals miss, as their mean shows. A slab's gap and edges are those of the whole thin slab at its k-points, surface states and underside included, so they aren't the material's own. Those points omit Γ, so they can overstate even the slab's gap, and serve only to compare states. Where a molecule has no bound empty level, its LUMO is a state of its box. The dipole is the whole cell's, and is positive where its positive end is on top.", "in_order": [{"state": "the surface before the step", "is": "a minimum", "lengths_Å": {"Si46–Si45": 2.35}, "stiff_vibrations_per_cm": [2158, 2176], "bonded_neighbours_Å": {"Si45": "Si54 2.34, Si48 2.35, Si46 2.35, Si30 2.44", "Si46": "F75 1.59, F72 1.59, F73 1.59, Si45 2.35"}, "loewdin_charges_e": {"Si45": -0.07, "Si46": 1.66, "mean of all atoms": 0.04}, "gap_eV": {"r²SCAN+rVV10": 1.47, "HSE06-D3(BJ)": 1.9}, "band_edges_from_the_vacuum_eV": {"r²SCAN+rVV10": {"highest_filled": -5.45, "lowest_empty": -3.98}, "HSE06-D3(BJ)": {"highest_filled": -5.71, "lowest_empty": -3.81}}, "dipole_e_Å": -0.25}, {"state": "the arriving gas", "is": "a molecule of HF", "lengths_Å": {"F77–H78": 0.92}, "stiff_vibrations_per_cm": [4095], "bonded_neighbours_Å": {"F77": "H78 0.92", "H78": "F77 0.92"}, "loewdin_charges_e": {"F77": -0.46, "H78": 0.53, "mean of all atoms": 0.04}, "homo_lumo_gap_eV": {"r²SCAN+rVV10": 9.73, "HSE06-D3(BJ)": 10.74}}, {"state": "the path's start", "is": "a minimum", "energy_eV": -0.25, "lengths_Å": {"Si46–F77": 3.69, "Si45–H78": 4.27, "F77–H78": 0.93, "Si46–Si45": 2.36}, "stiff_vibrations_per_cm": [2154, 2197, 3917], "bonded_neighbours_Å": {"Si45": "Si54 2.34, Si48 2.35, Si46 2.36, Si30 2.44", "Si46": "F73 1.58, F75 1.59, F72 1.61, Si45 2.36", "F77": "H78 0.93", "H78": "F77 0.93"}, "loewdin_charges_e": {"Si45": -0.06, "Si46": 1.63, "F77": -0.47, "H78": 0.5, "mean of all atoms": 0.04}, "gap_eV": {"r²SCAN+rVV10": 1.47, "HSE06-D3(BJ)": 1.9}, "dipole_e_Å": -0.35}, {"state": "the saddle", "is": "a saddle", "energy_eV": 1.28, "lengths_Å": {"Si46–F77": 1.9, "Si45–H78": 1.87, "F77–H78": 1.16, "Si46–Si45": 2.68}, "angles_deg": {"H78–F77–Si46": 68, "Si45–Si46–F77": 80, "F77–H78–Si45": 162, "Si46–Si45–H78": 43}, "imaginary_wavenumber_per_cm": 993, "stiff_vibrations_per_cm": [1449, 2165, 2181], "bonded_neighbours_Å": {"Si45": "H78 1.87, Si48 2.35, Si54 2.36, Si30 2.46, Si46 2.68", "Si46": "F72 1.58, F75 1.58, F73 1.60, F77 1.90, H78 1.83, Si45 2.68", "F77": "H78 1.16, Si46 1.90", "H78": "F77 1.16, Si46 1.83, Si45 1.87"}, "loewdin_charges_e": {"Si45": -0.06, "Si46": 1.81, "F77": -0.41, "H78": 0.28, "mean of all atoms": 0.04}, "gap_eV": {"r²SCAN+rVV10": 1.48, "HSE06-D3(BJ)": 1.91}, "dipole_e_Å": -0.3}, {"state": "the path's end", "is": "a minimum", "energy_eV": -2.02, "lengths_Å": {"Si46–F77": 1.56, "Si45–H78": 1.47, "F77–H78": 2.9, "Si46–Si45": 4.38}, "stiff_vibrations_per_cm": [2152, 2155, 2285], "bonded_neighbours_Å": {"Si45": "H78 1.47, Si54 2.32, Si48 2.32, Si30 2.35", "Si46": "F72 1.56, F75 1.56, F73 1.56, F77 1.56", "F77": "Si46 1.56", "H78": "Si45 1.47"}, "loewdin_charges_e": {"Si45": 0.13, "Si46": 2.16, "F77": -0.46, "H78": -0.07, "mean of all atoms": 0.04}, "gap_eV": {"r²SCAN+rVV10": 1.49, "HSE06-D3(BJ)": 1.92}, "dipole_e_Å": 0.03}, {"state": "the surface after the step", "is": "a minimum", "lengths_Å": {"Si45–H78": 1.47}, "stiff_vibrations_per_cm": [2146, 2149, 2282], "bonded_neighbours_Å": {"Si45": "H78 1.47, Si54 2.32, Si48 2.32, Si30 2.35", "H78": "Si45 1.47"}, "loewdin_charges_e": {"Si45": 0.13, "H78": -0.06, "mean of all atoms": 0.04}, "gap_eV": {"r²SCAN+rVV10": 1.49, "HSE06-D3(BJ)": 1.92}, "band_edges_from_the_vacuum_eV": {"r²SCAN+rVV10": {"highest_filled": -5.06, "lowest_empty": -3.57}, "HSE06-D3(BJ)": {"highest_filled": -5.3, "lowest_empty": -3.38}}, "dipole_e_Å": 0.0}, {"state": "the leaving gas", "is": "a molecule of SiF₄", "lengths_Å": {"Si46–F77": 1.56}, "bonded_neighbours_Å": {"Si46": "F75 1.56, F77 1.56, F73 1.56, F72 1.56", "F77": "Si46 1.56"}, "loewdin_charges_e": {"Si46": 2.19, "F77": -0.47, "mean of all atoms": 0.06}, "homo_lumo_gap_eV": {"r²SCAN+rVV10": 10.51, "HSE06-D3(BJ)": 11.53}}]}, "structures": {"about": "Positions in Å of the reacting groups and the atoms that hold them, with the vacuum along +z. The minima and saddles are r²SCAN+rVV10's. The slab is periodic in its plane, so two bonded atoms may be printed a cell apart.", "the path's start": "Si30 3.84 2.30 11.56; Si45 3.85 2.08 13.99; Si46 3.99 3.37 15.96; Si48 5.84 0.96 14.56; Si54 1.87 0.96 14.55; F72 3.51 2.35 17.11; F73 5.46 3.73 16.43; F75 3.12 4.65 16.28; F77 0.89 2.57 17.79; H78 1.80 2.41 17.73", "the saddle": "Si30 3.84 2.29 11.58; Si45 3.84 2.08 14.03; Si46 4.15 3.47 16.30; Si48 5.83 0.97 14.60; Si54 1.85 0.92 14.55; F72 3.93 2.48 17.51; F73 5.74 3.37 16.20; F75 4.05 5.02 16.64; F77 2.25 3.53 16.13; H78 2.76 3.10 15.17", "the path's end": "Si30 3.84 2.21 11.42; Si45 3.84 2.08 13.77; Si46 3.85 4.47 17.45; Si48 5.79 1.08 14.54; Si54 1.90 1.07 14.54; F72 3.87 4.47 19.01; F73 5.13 3.73 16.92; F75 3.84 5.94 16.93; F77 2.58 3.73 16.94; H78 3.82 3.44 14.34"}, "run_times": ["r²SCAN+rVV10 relaxation, with the learned potential PET-MAD choosing the steps, 13 runs (72 to 78 atoms): 26 to 102 s each on 16 vCPUs (AMD EPYC, Intel Xeon).", "r²SCAN+rVV10 single point, with a search for lower electronic states, 16 runs (72 to 78 atoms): 39 to 140 s each on 16 vCPUs (AMD EPYC, Intel Xeon).", "search for the lowest product with the learned potential PET-MAD and D3(BJ), 3 runs (74 to 78 atoms): 104 to 186 s each on 16 vCPUs (AMD EPYC, Intel Xeon).", "r²SCAN+rVV10 relaxation of a molecule in the DFT code, with the learned potential PET-MAD choosing the steps, 3 runs (2 to 5 atoms): 11 to 25 s each on 8 vCPUs (AMD EPYC).", "r²SCAN+rVV10 single point of a molecule in the DFT code, with a search for lower electronic states, 3 runs (2 to 5 atoms): 17 to 41 s each on 8 vCPUs (AMD EPYC, Intel Xeon).", "relaxations with the learned potential PET-MAD and D3(BJ) (76 atoms): 205 s on 8 vCPUs (AMD EPYC).", "search for the step's paths with the learned potential PET-MAD and D3(BJ) (78 atoms): 1,062 s on 16 vCPUs (Intel Xeon).", "starts for a second search with the learned potential PET-MAD and D3(BJ) (78 atoms): 283 s on 8 vCPUs (AMD EPYC).", "searches for saddles and their ends with a learned potential, and not DFT (78 atoms): 11 s on one shared H100.", "single points on a second search's paths with the learned potential PET-MAD and D3(BJ) (78 atoms): 61 s on 4 vCPUs (AMD EPYC).", "r²SCAN+rVV10 search for saddles and their ends in the DFT code, with the learned potential PET-MAD choosing the steps (78 atoms): 673 s on 16 vCPUs (AMD EPYC).", "first guesses at the step's saddles with the learned potential PET-MAD and D3(BJ) (78 atoms): 151 s on 16 vCPUs (Intel Xeon).", "relaxations with a learned potential, and not DFT (73 atoms): 13 s on one shared H100.", "checks of the proposed structures with the learned potential PET-MAD and D3(BJ) (78 atoms): 39 s on 8 vCPUs (Intel Xeon).", "rev-vdW-DF2 single point of a molecule in the DFT code, with a search for lower electronic states, 2 runs (2 to 5 atoms): 9 to 17 s each on 8 vCPUs (AMD EPYC).", "RPBE single point of a molecule in the DFT code, with a search for lower electronic states, 2 runs (2 to 5 atoms): 6 to 10 s each on 8 vCPUs (AMD EPYC).", "HSE06-D3(BJ) single point of a molecule in the DFT code, with a search for lower electronic states, 2 runs (2 to 5 atoms): 12 to 16 s each on 8 vCPUs (AMD EPYC).", "ωB97M-V single point of a molecule in the DFT code, with a search for lower electronic states, 2 runs (2 to 5 atoms): 30 to 40 s each on 8 vCPUs (AMD EPYC).", "rev-vdW-DF2 single point, with a search for lower electronic states (76 atoms): 43 s on 16 vCPUs (AMD EPYC).", "RPBE single point, with a search for lower electronic states (76 atoms): 30 s on 16 vCPUs (AMD EPYC).", "HSE06-D3(BJ) single point, with a search for lower electronic states (76 atoms): 18 s on one H200.", "ωB97M-V single point, with a search for lower electronic states (76 atoms): 38 s on one H200.", "rev-vdW-DF2 single points on 4 structures in the DFT code, with a search for lower electronic states (78 atoms): 465 s on 16 vCPUs (Intel Xeon).", "RPBE single points on 4 structures in the DFT code, with a search for lower electronic states (78 atoms): 188 s on 16 vCPUs (AMD EPYC).", "HSE06-D3(BJ) single points on 4 structures in the DFT code, with a search for lower electronic states (78 atoms): 64 s on one H200.", "ωB97M-V single points on 4 structures in the DFT code, with a search for lower electronic states (78 atoms): 163 s on one H200.", "r²SCAN+rVV10 force constants by finite differences in the DFT code, 5 runs (73 to 78 atoms): 241 to 1,304 s each on 16 vCPUs (AMD EPYC, Intel Xeon).", "r²SCAN+rVV10 force constants by finite differences in the DFT code, 2 runs (2 to 5 atoms): 25 to 86 s each on 8 vCPUs (AMD EPYC).", "single points of a molecule or a capped cluster in HSE06-D3(BJ), ωB97M-V, r²SCAN+rVV10, in a triple-zeta basis, in the DFT code, 7 runs (2 to 19 atoms): 3 to 25 s each on 8 vCPUs (AMD EPYC, Intel Xeon).", "CCSD(T) of a molecule or a capped cluster in a triple-zeta basis, with MP2 in a quadruple-zeta one, in the DFT code, 4 runs (17 to 19 atoms): 46 to 154 s each on 16 vCPUs (AMD EPYC, Intel Xeon).", "CCSD(T) of a molecule or a capped cluster in a triple-zeta basis, with MP2 in a quadruple-zeta one, in the DFT code, 3 runs (2 to 14 atoms): 4 to 66 s each on 8 vCPUs (AMD EPYC)."]}